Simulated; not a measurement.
{"formula": "Th2PuO6", "space_group": "P-3m1", "property": "magnetic ground state among collinear orders", "method": {"name": "r²SCAN+U (U = 1 eV on Pu)", "program": "dft", "known_error": "Our tests don't give its error for the magnetic order of a compound of Np or Pu, and it can choose the wrong order, or give one to a crystal that really has none."}, "notes": ["The moments are spins alone, and a site's is that within a sphere whose radius is about 0.4 of its atom's shortest bond.", "The values with spin–orbit coupling rest on a further run, with no atom moved and the spins started along c. All the others leave it out. A small change in an actinide's spin doesn't show that the coupling matters little.", "The moments on plutonium are the spins alone, without the orbital moment, which opposes the spin and is usually as large or larger. The real moments on plutonium, and their order, may be quite different, or they may vanish."], "caution": "Some of these results are doubtful; see the notes after them.", "values": {"magnetic_order": "ferromagnetic", "kind_of_order_is_decided_in_this_method": false, "net_moment_μB_per_formula_unit": 4.0, "magnetisation_T": 0.37, "site_moments_μB": {"Pu": 3.67}, "with_spin_orbit": {"sizes_of_spin_moments_μB": {"Pu": 3.52}, "net_spin_moment_μB_per_formula_unit": 3.86}, "without_it_on_the_same_k_points": {"sizes_of_spin_moments_μB": {"Pu": 3.67}, "net_spin_moment_μB_per_formula_unit": 4.0}, "list_of_orders": [{"order": "spins opposed in none of the Pu–Pu pairs at 3.92 Å and half at 9.61 Å", "energy_meV_per_magnetic_atom": 0.0}, {"order": "spins opposed in none of the Pu–Pu pairs at 3.92 Å and all at 9.61 Å", "energy_meV_per_magnetic_atom": 0.0}, {"order": "parallel spins", "energy_meV_per_magnetic_atom": 0}, {"order": "spins opposed in 1/3 of the Pu–Pu pairs at 3.92 Å and none at 9.61 Å", "energy_meV_per_magnetic_atom": 4.5}]}, "structure": {"cell": {"a": 3.915, "c": 9.608}, "sites": [["Th", "2d", "1/3", "2/3", 0.3296], ["Pu", "1a", 0, 0, 0], ["O", "2c", 0, 0, 0.2446], ["O", "2d", "1/3", "2/3", 0.0763], ["O", "2d", "1/3", "2/3", 0.5847]], "relaxed_in": "r²SCAN+U (U = 1 eV on Pu)", "starting_structure": "a guess, made by putting other elements into another crystal's structure, and relaxing or resizing it with learned potentials"}, "ground_state": {"method": "r²SCAN+U", "program": "dft", "energy_above_hull_meV_per_atom": 10}, "notes_on_the_results": {"notes": ["By their coarse meshes of k-points, the list's energies can be several meV off.", "The magnetic order is undecided, since the lowest states are too close to rank with confidence. One of them has opposed spins and no net moment, and the values are for another.", "This is the lowest state found from seven collinear starts. The list's distances and energies, per Pu, are from rougher runs with fewer k-points, on the structure relaxed from parallel spins. With the full k-points, and relaxed only where that promised a gain, the best other state lies within 0.1 meV per Pu of it. The list leaves out further states, from +8.6 up.", "The electrons with a U may settle in several states, and this is the lowest that a search found in this cell. A run that starts from free atoms' orbitals, with high parallel spins, ends instead in a metal. That lies 48 meV per atom above the lowest state that a search of the orbitals finds, with both on a starting guess that a learned potential had relaxed and DFT hadn't."]}}